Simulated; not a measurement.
{"material": "In₀.₈₇₅Al₀.₁₂₅As₀.₉₃₇₅P₀.₀₆₂₅/ZnS₀.₀₆₂₅Se₀.₄₃₇₅Te₀.₅ on InP(110)", "family": "junctions between semiconductors of different families", "design": {"substrate": "InP", "face": "110", "first": "In0.875Al0.125As0.9375P0.0625", "second": "ZnS0.0625Se0.4375Te0.5"}, "junction": "In₀.₈₇₅Al₀.₁₂₅As₀.₉₃₇₅P₀.₀₆₂₅/ZnS₀.₀₆₂₅Se₀.₄₃₇₅Te₀.₅ on InP(110)", "substrate": "InP", "face": "110", "method": "VASP. Each layer is strained to the substrate's lattice and relaxed in r²SCAN+rVV10. Its band edges are HSE06's, plus the shift that spin–orbit coupling gives the valence edge in r²SCAN. A superlattice of the two, relaxed in r²SCAN, lines them up. An alloy's conduction edge is the centre of its lowest unfolded valley. Its valence edge comes from the centre of its cell's three top levels, split again by the standard three-band formula, with its parents' calculated splitting under this strain and the cell's own strength of spin–orbit coupling.", "check_against_measurements": {"summary": "Against 14 measured junctions between families, the barrier for holes missed by 0.38 eV on average and by up to 0.75. Ten have germanium or its tin alloy as one side, six of them from one laboratory, and all ten steps came out too large in size. Only two join a III–V to a II–VI, and both came out about 0.2 eV too small. The other two, with silicon and copper chloride, came out 0.6 eV too small, and silicon-rich layers were left out of these rules after that was seen. Ten were measured on (001), where the offset depends on the interface's make-up, and all were calculated on (110). Barriers for electrons missed by 0.34 on average, their changes were no better than predicting none, and the gaps weren't scored.", "properties": {"barrier for holes": {"bar": "missed, with values 0.38 eV off on average against a bar of 0.34, though its error in a change is 0.17 where predicting no change has 0.49", "least_change_taken_as_resolved": "0.65 eV"}}, "failed": {"barrier for electrons": "an error in a change of 0.34 eV, against a bar of 0.17 and 0.33 for predicting no change"}}, "limits": "The atoms are at rest and the interfaces abrupt. Each layer is taken as coherent and uniform, whether or not it could be grown so. This method's gaps are mostly too small, by up to about 0.3 eV in cubic III–V compounds, 0.5 in cubic II–VI ones and 0.9 in ZnO, so it can close a narrow gap that is really open. Real interfaces between families mix and dope each other, which is left out. Against the centre of the top levels in cells of 256 atoms, in r²SCAN without spin–orbit coupling, an alloy's valence edge was mostly within 0.04 eV, but up to 0.12 too low in alloys of very unlike anions, whose highest, partly localised level lay up to 0.18 above it. The small cell also mixes the valleys, so the conduction edge can lie 0.3 eV above the cell's lowest level, and is then uncertain by about 0.1.", "definition": "A barrier is the step in energy that a carrier meets in passing from the first layer into the second, as the mean of the superlattice's two interfaces. For electrons it is the second layer's conduction edge less the first's, and for holes the first layer's valence edge less the second's.", "barriers_eV": {"HSE06": {"electrons": 0.74, "holes": 0.599}, "HSE06 with spin–orbit coupling": {"electrons": 0.74, "holes": 0.488}}, "alignment_as_calculated": "of type I, with both carriers in the first layer, though its smaller barrier is near enough to zero for the method's error to change the type", "first_layer": {"material": "In0.875Al0.125As0.9375P0.0625", "cell": "one special quasirandom structure of 32 atoms", "unstrained_a_by_Vegards_law_A": 6.021, "mean_strain_in_plane_percent": -2.26, "strain_along_growth_axis_percent": 1.67, "mean_tensile_stress_in_plane_GPa": -2.7, "mean_bond_lengths_A": {"Al–As": 2.464, "Al–P": 2.371, "In–As": 2.606, "In–P": 2.555}, "band_gap_eV": {"HSE06": 0.755, "HSE06 with spin–orbit coupling": 0.678}, "HSE06_valleys_above_conduction_edge_eV": {"Γ": [0.0], "L": [1.12, 1.11, 0.76, 0.73], "X": [1.25, 1.27, 0.97], "Δ": [1.32, 1.33, 1.08]}, "splitting_of_top_two_valence_bands_from_its_parents_under_this_strain_eV": 0.132, "small_cells_own_highest_level_above_the_valence_edge_eV": 0.003, "structure_before_relaxing": {"cell_A": [[8.323, 0.0, 0.0], [0.0, 11.77, 0.0], [0.0, 0.0, 8.633]], "symbols": ["In", "As", "In", "As", "In", "P", "In", "As", "In", "As", "In", "As", "Al", "As", "In", "As", "In", "As", "In", "As", "In", "As", "Al", "As", "In", "As", "In", "As", "In", "As", "In", "As"], "positions_A": [[0.0, 0.0, 1.079], [0.0, 1.471, 3.237], [2.081, 2.942, 3.237], [2.081, 4.414, 1.079], [0.0, 0.0, 5.395], [0.0, 1.471, 7.553], [2.081, 2.942, 7.553], [2.081, 4.414, 5.395], [0.0, 5.885, 1.079], [0.0, 7.356, 3.237], [2.081, 8.828, 3.237], [2.081, 10.299, 1.079], [0.0, 5.885, 5.395], [0.0, 7.356, 7.553], [2.081, 8.828, 7.553], [2.081, 10.299, 5.395], [4.161, 0.0, 1.079], [4.161, 1.471, 3.237], [6.242, 2.942, 3.237], [6.242, 4.414, 1.079], [4.161, 0.0, 5.395], [4.161, 1.471, 7.553], [6.242, 2.942, 7.553], [6.242, 4.414, 5.395], [4.161, 5.885, 1.079], [4.161, 7.356, 3.237], [6.242, 8.828, 3.237], [6.242, 10.299, 1.079], [4.161, 5.885, 5.395], [4.161, 7.356, 7.553], [6.242, 8.828, 7.553], [6.242, 10.299, 5.395]]}, "structure_after_relaxing": {"cell_A": [[8.323, 0.0, 0.0], [0.0, 11.77, 0.0], [0.0, 0.0, 8.657]], "symbols": ["In", "As", "In", "As", "In", "P", "In", "As", "In", "As", "In", "As", "Al", "As", "In", "As", "In", "As", "In", "As", "In", "As", "Al", "As", "In", "As", "In", "As", "In", "As", "In", "As"], "positions_A": [[-0.02, 0.084, 1.014], [-0.002, 1.443, 3.245], [2.061, 2.992, 3.27], [2.077, 4.382, 1.076], [-0.021, 0.091, 5.476], [-0.101, 1.549, 7.574], [2.025, 2.957, 7.555], [1.981, 4.471, 5.42], [-0.022, 5.885, 1.067], [-0.013, 7.212, 3.353], [2.047, 8.829, 3.264], [2.057, 10.292, 1.068], [-0.02, 5.863, 5.429], [0.001, 7.241, 7.469], [2.055, 8.83, 7.558], [2.067, 10.322, 5.425], [4.176, 0.048, 1.056], [4.164, 1.481, 3.252], [6.262, 3.001, 3.267], [6.255, 4.287, 0.97], [4.175, 0.059, 5.433], [4.259, 1.575, 7.565], [6.304, 2.943, 7.559], [6.35, 4.377, 5.525], [4.191, 5.865, 1.06], [4.169, 7.307, 3.245], [6.271, 8.826, 3.263], [6.26, 10.261, 1.075], [4.189, 5.862, 5.432], [4.159, 7.335, 7.575], [6.267, 8.821, 7.558], [6.249, 10.291, 5.416]]}}, "second_layer": {"material": "ZnS0.0625Se0.4375Te0.5", "cell": "one special quasirandom structure of 32 atoms", "unstrained_a_by_Vegards_law_A": 5.85, "mean_strain_in_plane_percent": 0.6, "strain_along_growth_axis_percent": -0.4, "mean_tensile_stress_in_plane_GPa": 0.7, "mean_bond_lengths_A": {"Zn–S": 2.384, "Zn–Se": 2.475, "Zn–Te": 2.622}, "band_gap_eV": {"HSE06": 2.094, "HSE06 with spin–orbit coupling": 1.906}, "HSE06_valleys_above_conduction_edge_eV": {"Γ": [0.0], "L": [0.81, 0.81, 0.89, 0.89], "X": [1.16, 1.16, 1.13], "Δ": [1.22, 1.22, 1.21]}, "splitting_of_top_two_valence_bands_from_its_parents_under_this_strain_eV": 0.043, "small_cells_own_highest_level_above_the_valence_edge_eV": 0.055, "structure_before_relaxing": {"cell_A": [[8.323, 0.0, 0.0], [0.0, 11.77, 0.0], [0.0, 0.0, 8.244]], "symbols": ["Zn", "Se", "Zn", "Se", "Zn", "Se", "Zn", "S", "Zn", "Te", "Zn", "Se", "Zn", "Se", "Zn", "Te", "Zn", "Te", "Zn", "Se", "Zn", "Se", "Zn", "Te", "Zn", "Te", "Zn", "Te", "Zn", "Te", "Zn", "Te"], "positions_A": [[0.0, 0.0, 1.03], [0.0, 1.471, 3.091], [2.081, 2.942, 3.091], [2.081, 4.414, 1.03], [0.0, 0.0, 5.152], [0.0, 1.471, 7.213], [2.081, 2.942, 7.213], [2.081, 4.414, 5.152], [0.0, 5.885, 1.03], [0.0, 7.356, 3.091], [2.081, 8.828, 3.091], [2.081, 10.299, 1.03], [0.0, 5.885, 5.152], [0.0, 7.356, 7.213], [2.081, 8.828, 7.213], [2.081, 10.299, 5.152], [4.161, 0.0, 1.03], [4.161, 1.471, 3.091], [6.242, 2.942, 3.091], [6.242, 4.414, 1.03], [4.161, 0.0, 5.152], [4.161, 1.471, 7.213], [6.242, 2.942, 7.213], [6.242, 4.414, 5.152], [4.161, 5.885, 1.03], [4.161, 7.356, 3.091], [6.242, 8.828, 3.091], [6.242, 10.299, 1.03], [4.161, 5.885, 5.152], [4.161, 7.356, 7.213], [6.242, 8.828, 7.213], [6.242, 10.299, 5.152]]}, "structure_after_relaxing": {"cell_A": [[8.323, 0.0, 0.0], [0.0, 11.77, 0.0], [0.0, 0.0, 8.24]], "symbols": ["Zn", "Se", "Zn", "Se", "Zn", "Se", "Zn", "S", "Zn", "Te", "Zn", "Se", "Zn", "Se", "Zn", "Te", "Zn", "Te", "Zn", "Se", "Zn", "Se", "Zn", "Te", "Zn", "Te", "Zn", "Te", "Zn", "Te", "Zn", "Te"], "positions_A": [[0.091, 0.118, 1.014], [0.05, 1.556, 3.055], [1.993, 3.083, 3.165], [2.052, 4.354, 1.009], [0.018, 0.219, 5.137], [0.036, 1.549, 7.226], [2.06, 2.985, 7.17], [2.03, 4.353, 5.195], [0.02, 5.769, 0.942], [0.037, 7.298, 3.072], [2.077, 8.933, 2.966], [2.041, 10.368, 0.978], [0.158, 5.817, 5.241], [0.06, 7.275, 7.231], [1.99, 8.814, 7.299], [2.057, 10.357, 5.172], [4.054, 0.015, 0.93], [4.125, 1.542, 3.074], [6.344, 2.939, 2.993], [6.283, 4.363, 0.995], [4.164, 0.115, 5.275], [4.116, 1.564, 7.248], [6.247, 2.853, 7.296], [6.258, 4.381, 5.175], [4.161, 5.661, 1.019], [4.106, 7.279, 3.072], [6.225, 8.802, 3.109], [6.267, 10.348, 1.0], [3.961, 5.711, 5.165], [4.135, 7.295, 7.229], [6.373, 8.696, 7.2], [6.283, 10.366, 5.189]]}}, "superlattice_before_relaxing": {"cell_A": [[8.323, 0.0, 0.0], [0.0, 11.77, 0.0], [0.0, 0.0, 33.794]], "symbols": ["In", "As", "In", "As", "In", "P", "In", "As", "In", "As", "In", "As", "Al", "As", "In", "As", "In", "As", "In", "As", "In", "As", "Al", "As", "In", "As", "In", "As", "In", "As", "In", "As", "In", "As", "In", "As", "In", "P", "In", "As", "In", "As", "In", "As", "Al", "As", "In", "As", "In", "As", "In", "As", "In", "As", "Al", "As", "In", "As", "In", "As", "In", "As", "In", "As", "Zn", "Se", "Zn", "Se", "Zn", "Se", "Zn", "S", "Zn", "Te", "Zn", "Se", "Zn", "Se", "Zn", "Te", "Zn", "Te", "Zn", "Se", "Zn", "Se", "Zn", "Te", "Zn", "Te", "Zn", "Te", "Zn", "Te", "Zn", "Te", "Zn", "Se", "Zn", "Se", "Zn", "Se", "Zn", "S", "Zn", "Te", "Zn", "Se", "Zn", "Se", "Zn", "Te", "Zn", "Te", "Zn", "Se", "Zn", "Se", "Zn", "Te", "Zn", "Te", "Zn", "Te", "Zn", "Te", "Zn", "Te"], "positions_A": [[8.302, 0.084, 1.014], [8.32, 1.443, 3.245], [2.061, 2.992, 3.27], [2.077, 4.382, 1.076], [8.301, 0.091, 5.476], [8.222, 1.549, 7.574], [2.025, 2.957, 7.555], [1.981, 4.471, 5.42], [8.3, 5.885, 1.067], [8.31, 7.212, 3.353], [2.047, 8.829, 3.264], [2.057, 10.292, 1.068], [8.303, 5.863, 5.429], [0.001, 7.241, 7.469], [2.055, 8.83, 7.558], [2.067, 10.322, 5.425], [4.176, 0.048, 1.056], [4.164, 1.481, 3.252], [6.262, 3.001, 3.267], [6.255, 4.287, 0.97], [4.175, 0.059, 5.433], [4.259, 1.575, 7.565], [6.304, 2.943, 7.559], [6.35, 4.377, 5.525], [4.191, 5.865, 1.06], [4.169, 7.307, 3.245], [6.271, 8.826, 3.263], [6.26, 10.261, 1.075], [4.189, 5.862, 5.432], [4.159, 7.335, 7.575], [6.267, 8.821, 7.558], [6.249, 10.291, 5.416], [8.302, 0.084, 9.671], [8.32, 1.443, 11.902], [2.061, 2.992, 11.927], [2.077, 4.382, 9.734], [8.301, 0.091, 14.133], [8.222, 1.549, 16.231], [2.025, 2.957, 16.212], [1.981, 4.471, 14.077], [8.3, 5.885, 9.725], [8.31, 7.212, 12.01], [2.047, 8.829, 11.921], [2.057, 10.292, 9.725], [8.303, 5.863, 14.087], [0.001, 7.241, 16.126], [2.055, 8.83, 16.216], [2.067, 10.322, 14.082], [4.176, 0.048, 9.713], [4.164, 1.481, 11.909], [6.262, 3.001, 11.924], [6.255, 4.287, 9.628], [4.175, 0.059, 14.09], [4.259, 1.575, 16.222], [6.304, 2.943, 16.216], [6.35, 4.377, 14.182], [4.191, 5.865, 9.717], [4.169, 7.307, 11.902], [6.271, 8.826, 11.92], [6.26, 10.261, 9.732], [4.189, 5.862, 14.089], [4.159, 7.335, 16.233], [6.267, 8.821, 16.215], [6.249, 10.291, 14.073], [0.091, 0.118, 18.329], [0.05, 1.556, 20.369], [1.993, 3.083, 20.479], [2.052, 4.354, 18.323], [0.018, 0.219, 22.452], [0.036, 1.549, 24.541], [2.06, 2.985, 24.484], [2.03, 4.353, 22.509], [0.02, 5.769, 18.256], [0.037, 7.298, 20.386], [2.077, 8.933, 20.28], [2.041, 10.368, 18.292], [0.158, 5.817, 22.555], [0.06, 7.275, 24.545], [1.99, 8.814, 24.613], [2.057, 10.357, 22.486], [4.054, 0.015, 18.244], [4.125, 1.542, 20.388], [6.344, 2.939, 20.307], [6.283, 4.363, 18.309], [4.164, 0.115, 22.589], [4.116, 1.564, 24.563], [6.247, 2.853, 24.61], [6.258, 4.381, 22.489], [4.161, 5.661, 18.333], [4.106, 7.279, 20.386], [6.225, 8.802, 20.424], [6.267, 10.348, 18.314], [3.961, 5.711, 22.48], [4.135, 7.295, 24.543], [6.373, 8.696, 24.515], [6.283, 10.366, 22.503], [0.091, 0.118, 26.569], [0.05, 1.556, 28.609], [1.993, 3.083, 28.719], [2.052, 4.354, 26.563], [0.018, 0.219, 30.692], [0.036, 1.549, 32.781], [2.06, 2.985, 32.724], [2.03, 4.353, 30.749], [0.02, 5.769, 26.496], [0.037, 7.298, 28.626], [2.077, 8.933, 28.52], [2.041, 10.368, 26.532], [0.158, 5.817, 30.795], [0.06, 7.275, 32.785], [1.99, 8.814, 32.853], [2.057, 10.357, 30.726], [4.054, 0.015, 26.484], [4.125, 1.542, 28.628], [6.344, 2.939, 28.547], [6.283, 4.363, 26.549], [4.164, 0.115, 30.829], [4.116, 1.564, 32.803], [6.247, 2.853, 32.85], [6.258, 4.381, 30.729], [4.161, 5.661, 26.573], [4.106, 7.279, 28.627], [6.225, 8.802, 28.664], [6.267, 10.348, 26.554], [3.961, 5.711, 30.72], [4.135, 7.295, 32.783], [6.373, 8.696, 32.755], [6.283, 10.366, 30.743]]}, "superlattice_after_relaxing": {"cell_A": [[8.323, 0.0, 0.0], [0.0, 11.77, 0.0], [0.0, 0.0, 33.794]], "symbols": ["In", "As", "In", "As", "In", "P", "In", "As", "In", "As", "In", "As", "Al", "As", "In", "As", "In", "As", "In", "As", "In", "As", "Al", "As", "In", "As", "In", "As", "In", "As", "In", "As", "In", "As", "In", "As", "In", "P", "In", "As", "In", "As", "In", "As", "Al", "As", "In", "As", "In", "As", "In", "As", "In", "As", "Al", "As", "In", "As", "In", "As", "In", "As", "In", "As", "Zn", "Se", "Zn", "Se", "Zn", "Se", "Zn", "S", "Zn", "Te", "Zn", "Se", "Zn", "Se", "Zn", "Te", "Zn", "Te", "Zn", "Se", "Zn", "Se", "Zn", "Te", "Zn", "Te", "Zn", "Te", "Zn", "Te", "Zn", "Te", "Zn", "Se", "Zn", "Se", "Zn", "Se", "Zn", "S", "Zn", "Te", "Zn", "Se", "Zn", "Se", "Zn", "Te", "Zn", "Te", "Zn", "Se", "Zn", "Se", "Zn", "Te", "Zn", "Te", "Zn", "Te", "Zn", "Te", "Zn", "Te"], "positions_A": [[8.326, -0.008, 1.105], [8.317, 1.444, 3.269], [2.057, 2.997, 3.197], [2.069, 4.314, 0.944], [8.3, 0.098, 5.509], [8.226, 1.556, 7.607], [2.029, 2.965, 7.55], [1.984, 4.454, 5.388], [8.329, 5.839, 1.191], [8.308, 7.239, 3.41], [2.045, 8.85, 3.305], [2.057, 10.2, 1.052], [8.311, 5.857, 5.46], [0.01, 7.238, 7.492], [2.058, 8.833, 7.589], [2.07, 10.336, 5.465], [4.153, -0.045, 1.126], [4.169, 1.487, 3.25], [6.269, 3.018, 3.316], [6.253, 4.306, 1.053], [4.176, 0.074, 5.443], [4.262, 1.581, 7.581], [6.307, 2.945, 7.6], [6.354, 4.377, 5.577], [4.156, 5.798, 1.226], [4.168, 7.337, 3.321], [6.273, 8.865, 3.24], [6.262, 10.207, 0.994], [4.187, 5.857, 5.477], [4.158, 7.33, 7.615], [6.269, 8.813, 7.556], [6.247, 10.296, 5.421], [8.306, 0.092, 9.706], [8.32, 1.419, 11.959], [2.063, 2.969, 11.944], [2.076, 4.369, 9.748], [8.302, 0.093, 14.222], [8.235, 1.545, 16.328], [2.036, 2.927, 16.185], [1.99, 4.477, 14.079], [8.305, 5.882, 9.744], [8.31, 7.222, 12.015], [2.049, 8.836, 11.945], [2.058, 10.296, 9.752], [8.311, 5.864, 14.08], [0.021, 7.146, 16.163], [2.063, 8.751, 16.181], [2.075, 10.323, 14.115], [4.178, 0.047, 9.725], [4.17, 1.463, 11.929], [6.267, 2.989, 11.955], [6.259, 4.284, 9.667], [4.18, 0.079, 14.138], [4.263, 1.564, 16.285], [6.312, 2.924, 16.204], [6.351, 4.383, 14.195], [4.19, 5.857, 9.754], [4.174, 7.319, 11.923], [6.275, 8.844, 11.914], [6.266, 10.265, 9.724], [4.189, 5.884, 14.111], [4.15, 7.231, 16.332], [6.267, 8.689, 16.13], [6.247, 10.285, 14.085], [0.076, 0.219, 18.255], [0.053, 1.562, 20.367], [1.993, 3.083, 20.513], [2.065, 4.415, 18.414], [0.016, 0.214, 22.439], [0.033, 1.551, 24.52], [2.059, 2.985, 24.469], [2.031, 4.368, 22.512], [0.009, 5.788, 18.161], [0.03, 7.284, 20.338], [2.061, 8.934, 20.241], [2.04, 10.434, 18.282], [0.155, 5.824, 22.53], [0.055, 7.28, 24.524], [1.989, 8.814, 24.593], [2.051, 10.348, 22.456], [4.076, 0.08, 18.192], [4.115, 1.539, 20.388], [6.335, 2.914, 20.263], [6.278, 4.334, 18.22], [4.158, 0.105, 22.577], [4.114, 1.561, 24.544], [6.244, 2.855, 24.566], [6.258, 4.385, 22.433], [4.178, 5.733, 18.214], [4.105, 7.283, 20.333], [6.228, 8.787, 20.424], [6.274, 10.396, 18.367], [3.964, 5.719, 22.433], [4.135, 7.295, 24.508], [6.369, 8.698, 24.51], [6.281, 10.362, 22.494], [0.089, 0.116, 26.549], [0.044, 1.569, 28.571], [1.991, 3.088, 28.677], [2.053, 4.365, 26.536], [0.008, 0.218, 30.636], [0.016, 1.567, 32.708], [2.058, 3.019, 32.689], [2.026, 4.358, 30.7], [0.017, 5.775, 26.476], [0.034, 7.295, 28.62], [2.071, 8.932, 28.504], [2.041, 10.367, 26.512], [0.148, 5.814, 30.798], [0.037, 7.339, 32.76], [1.988, 8.85, 32.856], [2.046, 10.365, 30.701], [4.056, 0.017, 26.47], [4.125, 1.552, 28.608], [6.339, 2.956, 28.517], [6.281, 4.367, 26.51], [4.159, 0.106, 30.795], [4.121, 1.563, 32.765], [6.232, 2.892, 32.882], [6.258, 4.374, 30.718], [4.164, 5.669, 26.543], [4.105, 7.281, 28.605], [6.225, 8.801, 28.665], [6.266, 10.345, 26.552], [3.968, 5.695, 30.69], [4.147, 7.365, 32.7], [6.366, 8.8, 32.83], [6.28, 10.375, 30.74]]}, "run_times": ["r²SCAN+rVV10 relaxation of a strained layer in VASP, 2 runs (32 atoms): 1,538 to 3,080 s each on 16 vCPUs (AMD EPYC).", "r²SCAN and HSE06 levels of a strained layer in VASP, 2 runs (32 atoms): 2,450 to 2,548 s each on 16 vCPUs (AMD EPYC).", "r²SCAN levels of a strained layer, without and with spin–orbit coupling, in VASP, 2 runs (32 atoms): 545 to 630 s each on 16 vCPUs (AMD EPYC).", "r²SCAN relaxation of the superlattice in VASP (128 atoms): 2,767 s on 60 vCPUs (Intel Xeon)."]}